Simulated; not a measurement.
{"series": "Exchange of Cp in MgCp2 with a co-reactant, in the gas", "what_changes": "the co-reactant", "about": "These values are gathered from the members' own records, and the series may have further members that aren't given here. A pair of members is compared in the methods that have both. The methods disagree on it if two put it in opposite orders, each by more than any stated margin, and it's otherwise too close to tell if one is within that margin. Signs are counted likewise. A percentage is null where the mean size is within the margin. Agreement between methods doesn't show that they're right.", "quantities": [{"quantity": "the reaction's enthalpy at 298 K, in kJ/mol", "methods_and_checks": ["Single points, in Gaussian bases, on PBE0-D3(BJ) structures, with shared vibrational and spin–orbit terms. CCSD(T) is in a triple-zeta basis, with MP2's correction to quadruple zeta. A member may never have been made. The check that follows covers only the members that are marked as within it. On 30 measured exchange enthalpies (nearly all the mean, per ligand, of replacing all of a centre's halides, methyls or hydrides with HF or water), ωB97M-V is off by a mean of 5 kJ/mol (11%), and passes the marks that were set beforehand."], "members": [{"member": "HF, which leaves F on the centre and gives H–Cp", "ωB97M-V": -26.0, "PBE0-D3(BJ)": -18.6, "r²SCAN-D4": -22.3, "ωB97M(2)": -24.1, "CCSD(T)": -26.6}, {"member": "NH3, which leaves NH2 on the centre and gives H–Cp", "ωB97M-V": 96.2, "PBE0-D3(BJ)": 103.1, "r²SCAN-D4": 104.6, "ωB97M(2)": 97.5, "CCSD(T)": 94.3}, {"member": "H2O, which leaves OH on the centre and gives H–Cp", "ωB97M-V": 38.5, "PBE0-D3(BJ)": 46.4, "r²SCAN-D4": 43.6, "ωB97M(2)": 39.8, "CCSD(T)": 35.9}], "agreement": {"margin": 4.0, "all methods": {"on_each_member's_sign": {"agree": 3, "disagree": 0}, "on_each_pair's_order": {"agree": 3, "disagree": 0}}, "PBE0-D3(BJ) against ωB97M-V": {"on_each_member's_sign": {"agree": 3, "disagree": 0}, "on_each_pair's_order": {"agree": 3, "disagree": 0}, "mean_difference": 7.4, "mean_absolute_difference_as_percent_of_the_mean_size": 13.8, "mean_absolute_difference_in_changes_between_members_as_percent_of_their_mean_size": 0.8}, "r²SCAN-D4 against ωB97M-V": {"on_each_member's_sign": {"agree": 3, "disagree": 0}, "on_each_pair's_order": {"agree": 3, "disagree": 0}, "mean_difference": 5.73, "mean_absolute_difference_as_percent_of_the_mean_size": 10.7, "mean_absolute_difference_in_changes_between_members_as_percent_of_their_mean_size": 3.8}, "ωB97M(2) against ωB97M-V": {"on_each_member's_sign": {"agree": 3, "disagree": 0}, "on_each_pair's_order": {"agree": 3, "disagree": 0}, "mean_difference": 1.5, "mean_absolute_difference_as_percent_of_the_mean_size": 2.8, "mean_absolute_difference_in_changes_between_members_as_percent_of_their_mean_size": 0.5}, "CCSD(T) against ωB97M-V": {"on_each_member's_sign": {"agree": 3, "disagree": 0}, "on_each_pair's_order": {"agree": 3, "disagree": 0}, "mean_difference": -1.7, "mean_absolute_difference_as_percent_of_the_mean_size": 3.2, "mean_absolute_difference_in_changes_between_members_as_percent_of_their_mean_size": 1.6}}}, {"quantity": "the saddle point's enthalpy over the separate reactants at 298 K, in kJ/mol", "methods_and_checks": ["Single points, in Gaussian bases, on PBE0-D3(BJ) structures, with shared vibrational and spin–orbit terms. CCSD(T) is in a triple-zeta basis, with MP2's correction to quadruple zeta. A member may never have been made. The check that follows covers only the members that are marked as within it. A check on 9 measured activation energies (of β-hydride elimination from alkyls of B, Al and Ga, and of the decay of SiH4, Si2H6 and GeH4) missed its marks, as only 5 gave a saddle in PBE0. With ωB97M-V added for such saddles, 9 of the same cases give one, and ωB97M-V is off by a mean of 10 kJ/mol (6.3%), and most on Si2H6, whose saddle lies under its products. Its changes between like molecules are 83% off, and too few are clear for a verdict. Any complex of the two reactants isn't calculated here. Where a Lewis acid meets a base such as NH3 or H2O, the barrier from their complex can be higher by 100 kJ/mol or more."], "members": [{"member": "HF, which leaves F on the centre and gives H–Cp", "note": "The saddle lies below the separate reactants, which first bind to each other.", "ωB97M-V": -24.4, "PBE0-D3(BJ)": -30.8, "r²SCAN-D4": -42.6, "ωB97M(2)": -19.6, "CCSD(T)": -16.2}, {"member": "NH3, which leaves NH2 on the centre and gives H–Cp", "note": "In enthalpy the saddle lies below the separate products, so parting those takes more than this barrier.", "ωB97M-V": 80.0, "PBE0-D3(BJ)": 75.5, "r²SCAN-D4": 73.3, "ωB97M(2)": 83.0, "CCSD(T)": 81.7}, {"member": "H2O, which leaves OH on the centre and gives H–Cp", "note": "In enthalpy the saddle lies below the separate products, so parting those takes more than this barrier.", "ωB97M-V": 24.5, "PBE0-D3(BJ)": 18.7, "r²SCAN-D4": 9.0, "ωB97M(2)": 27.3, "CCSD(T)": 27.4}], "agreement": {"margin": 4.0, "all methods": {"on_each_member's_sign": {"agree": 3, "disagree": 0}, "on_each_pair's_order": {"agree": 3, "disagree": 0}}, "PBE0-D3(BJ) against ωB97M-V": {"on_each_member's_sign": {"agree": 3, "disagree": 0}, "on_each_pair's_order": {"agree": 3, "disagree": 0}, "mean_difference": -5.57, "mean_absolute_difference_as_percent_of_the_mean_size": 13.0, "mean_absolute_difference_in_changes_between_members_as_percent_of_their_mean_size": 1.8}, "r²SCAN-D4 against ωB97M-V": {"on_each_member's_sign": {"agree": 3, "disagree": 0}, "on_each_pair's_order": {"agree": 3, "disagree": 0}, "mean_difference": -13.5, "mean_absolute_difference_as_percent_of_the_mean_size": 31.3, "mean_absolute_difference_in_changes_between_members_as_percent_of_their_mean_size": 11.0}, "ωB97M(2) against ωB97M-V": {"on_each_member's_sign": {"agree": 3, "disagree": 0}, "on_each_pair's_order": {"agree": 3, "disagree": 0}, "mean_difference": 3.53, "mean_absolute_difference_as_percent_of_the_mean_size": 8.2, "mean_absolute_difference_in_changes_between_members_as_percent_of_their_mean_size": 1.9}, "CCSD(T) against ωB97M-V": {"on_each_member's_sign": {"agree": 3, "disagree": 0}, "on_each_pair's_order": {"agree": 3, "disagree": 0}, "mean_difference": 4.27, "mean_absolute_difference_as_percent_of_the_mean_size": 9.9, "mean_absolute_difference_in_changes_between_members_as_percent_of_their_mean_size": 6.2}}}]}